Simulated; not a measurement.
{"formula": "CoSe2", "space_group": "Pa-3", "property": "relaxed structure and ground state", "method": {"name": "r²SCANh", "program": "dft", "in_general": "The crystal is relaxed with density functional theory in a plane-wave PAW code, using r²SCANh, a hybrid of r²SCAN with a tenth of exact exchange, with spin. DFT starts from a learned potential's guess (PET-MAD or PET-OMat) where that lies near the starting structure, and from the starting structure too where the guess goes far. A few collinear magnetic orders are tried wherever a moment survives, and the relaxation keeps the starting symmetry unless such an order lowers it. All this is at 0 K, for perfectly ordered crystals, without zero-point energy, spin–orbit coupling, a Hubbard U or long-range dispersion forces. Here r²SCAN relaxes each crystal first and searches its magnetic orders. r²SCANh then relaxes it again on a coarser k-mesh, and its energy is corrected to the usual mesh by the change that r²SCAN shows between the two. That leaves an error of about 2 meV per atom in an insulator, and up to 20 in a metal. Where both functionals give a crystal no moments and a gap of over 0.15 eV, and r²SCAN shows that the coarser mesh displaces its structure, that is corrected in the same way.", "caveats": ["The hcp Co that was compared keeps the crystal's symmetry. In our tests in HSE06, a state of its d orbitals with lower symmetry lay up to 0.11 eV per atom below that, though still above fcc Co."]}, "notes": ["r²SCANh began from r²SCAN's result, and ran on a coarser k-mesh. Its energy is corrected to the usual mesh by the change that r²SCAN shows between the two, which in a metal leaves it uncertain by 5 to 20 meV per atom.", "The hcp Co that was compared keeps the crystal's symmetry. In our tests in HSE06, a state of its d orbitals with lower symmetry lay up to 0.11 eV per atom below that, though still above fcc Co."], "values": {"volume_Å3_per_atom": 17.27, "density_g_per_cm3": 6.95, "formation_energy_eV_per_atom": -0.358, "band_gap_eV": 0.0, "magnetic_order": "ferromagnetic", "net_spin_moment_μB_per_formula_unit": 1.0, "largest_atomic_spin_moment_μB": 1.27}, "structure": {"cell": {"a": 5.918}, "sites": [["Co", "4a", 0, 0, 0], ["Se", "8c", 0.3839, 0.3839, 0.3839]], "relaxed_in": "r²SCANh", "starting_structure": "a measured one from the Crystallography Open Database", "before_relaxation": {"space_group": "Pa-3", "cell": {"a": 5.859}, "sites": [["Co", "4a", 0, 0, 0], ["Se", "8c", 0.3795, 0.3795, 0.3795]]}}, "measured": ["Measured at an unlisted temperature: a = 5.859 Å (Acta Chemica Scandinavica, 1969; COD 9012536). The relaxed volume is 3.0% larger. In the measured cell, the relaxed fractional coordinates put every atom within 0.05 Å of its measured place."], "notes_on_the_results": {"notes": ["Relaxed CoSe₂: space group Pa-3, 12 atoms in the primitive cell, 17.27 Å³ per atom, 6.95 g/cm³", "Neighbours: Co has 6 Se at 2.47 Å [CoSe₆ octahedron, angles 86 to 94°]. Se has 1 Se at 2.38 Å and 3 Co at 2.47 Å.", "Formation energy: −0.358 eV per atom, from ferromagnetic fcc Co (space group Fm-3m; r²SCANh puts this form 136 meV per atom lower than hcp Co) and trigonal Se (space group P3_121).", "Magnetism: ferromagnetic, with a net moment of 1.00 μB per formula unit (μ₀M = 0.225 T). The moments within atomic spheres, whose radii are about 0.4 of each atom's shortest bond and so grow with it, are Co 1.27, Se −0.09 μB. r²SCAN searched the magnetic orders from 12 collinear starts, and its best with opposed spins was then relaxed in r²SCANh too. In r²SCANh that lies 51 meV per Co above parallel spins, give or take 60 on these k-meshes, which is too little to rank them. Only one of the two has a gap, so they may differ in the state of their orbitals and not just in the coupling of their spins. In r²SCAN itself, the best order with opposed spins lies 93 meV per Co above parallel spins.", "r²SCAN had relaxed the crystal to 16.99 Å³ per atom.", "Band gap (r²SCANh): none, so it is a metal. The run keeps the crystal's symmetry, so it would miss a gap that needs orbitals or charges to order."]}, "run_times": {"this_calculation": ["r²SCAN single point, 9 runs (12 atoms): from 7 s (54 k-points, spin-polarised) to 27 s (432 k-points, spin-polarised) on 4 vCPUs (AMD EPYC), summing to 2.2 min.", "r²SCAN single point, 13 runs (spin-polarised): from 14 s (12 atoms, 250 k-points, light settings) to 62 s (24 atoms, 216 k-points) on 16 vCPUs, summing to 6.0 min.", "r²SCAN relaxation, 5 runs (spin-polarised): from 14 s (12 atoms, 250 k-points, 6 steps) to 1.9 min (24 atoms, 216 k-points, 6 steps) on 16 vCPUs (AMD EPYC), summing to 4.9 min.", "r²SCAN+U single point, 8 runs (12 atoms): from 6 s (32 k-points, spin-polarised, light settings) to 24 s (432 k-points, spin-polarised) on 4 vCPUs, summing to 92 s.", "r²SCAN+U single point, 6 runs (spin-polarised): from 11 s (12 atoms, 250 k-points, light settings) to 41 s (24 atoms, 128 k-points, light settings) on 16 vCPUs, summing to 2.9 min.", "r²SCAN+U search for the lowest filling of the orbitals, 2 runs (12 atoms, 3×3×3 k-mesh, spin-polarised, light settings): 7 to 15 s each on 4 vCPUs (AMD EPYC).", "r²SCANh single point, 5 runs (12 atoms, 54 k-points, spin-polarised): 81 s to 5.7 min each on 16 vCPUs (AMD EPYC), summing to 14 min.", "PBEsol+U single point, 6 runs (12 atoms, 3×3×3 k-mesh, spin-polarised): 5 to 9 s each on 4 vCPUs (AMD EPYC), summing to 40 s.", "PBEsol+U search for the lowest filling of the orbitals, 2 runs (12 atoms, 3×3×3 k-mesh, spin-polarised, light settings): 8 s to 2.3 min each on 4 vCPUs (AMD EPYC).", "PBEsol+U single point, 4 runs (12 atoms, 3×3×3 k-mesh, spin-polarised): 13 to 69 s each on 4 vCPUs (AMD EPYC), summing to 1.9 min.", "r²SCANh single point (12 atoms, 54 k-points, spin-polarised): 62 s on 16 vCPUs (AMD EPYC).", "r²SCANh relaxation (12 atoms, 54 k-points, spin-polarised, 4 steps): 9.6 min on 16 vCPUs (Intel Xeon).", "r²SCANh relaxation (12 atoms, 54 k-points, spin-polarised, 6 steps): 3.9 min on 16 vCPUs (Intel Xeon).", "Together these used 12 vCPU-hours."]}}